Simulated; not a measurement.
{"material": "amorphous La₅₃Ti₃₅Y₁₂ oxide", "nominal_atomic_percent": {"La": 19.81, "O": 62.62, "Ti": 13.08, "Y": 4.49}, "how_its_cells_were_made": "The learned potential PET-MAD-S 1.6 cooled 6 melts of about 99 atoms (starting temperature 3900 to 4400 K) at 85 to 97 K/ps, with its pressure corrected to DFT's, to 45% of their starting temperature, and then to 300 K in a few ps. VASP, in r²SCAN+rVV10 without spin, then relaxed each glass's atoms and volume at 0 K. Springs kept the hot anions from pairing. So fast a quench leaves more disorder than a real glass has, and the composition may really crystallise or unmix.", "cell": "Number 6 of 6. One cell's values scatter about the glass's.", "atoms_in_the_cell": {"La": 20, "O": 62, "Ti": 13, "Y": 4}, "structure": {"method": "A learned potential's quench, last relaxed in r²SCAN+rVV10 by our DFT code.", "cubic_cell_side_angstrom": 11.312, "positions_angstrom": {"La": [[4.7, 2.26, 6.7], [4.83, 6.43, 6.04], [8.96, 10.03, 9.34], [5.81, 9.04, 1.56], [5.08, 4.25, 2.3], [6.28, 10.2, 5.55], [9.63, 9.53, 4.24], [6.49, 0.89, 10.58], [6.48, 4.59, 8.97], [9.95, 3.51, 8.28], [1.25, 7.11, 5.45], [8.96, 7.03, 7.08], [0.69, 0.92, 9.53], [8.77, 3.7, 0.5], [7.54, 3.86, 5.32], [0.99, 4.13, 0.36], [10.11, 1.87, 3.46], [10.52, 5.95, 2.71], [3.71, 6.53, 10.6], [0.66, 9.19, 1.11]], "O": [[2.93, 2.83, 5.28], [5.71, 4.31, 6.66], [6.86, 7.8, 6.55], [2.4, 2.24, 10.8], [11.27, 8.11, 3.16], [8.16, 6.52, 2.07], [7.77, 0.33, 3.74], [4.7, 6.69, 1.64], [11.07, 9.75, 8.5], [7.3, 8.68, 3.7], [7.77, 2.84, 9.89], [4.61, 10.89, 0.43], [1.79, 8.64, 7.46], [4.6, 4.28, 11.04], [3.48, 5.25, 3.61], [1.54, 0.11, 7.36], [10.4, 8.26, 10.83], [3.56, 10.47, 8.94], [8.29, 1.38, 1.18], [10.89, 11.24, 5.47], [3.32, 7.75, 4.31], [7.76, 10.07, 0.48], [0.89, 3.19, 7.86], [5.07, 6.49, 8.71], [10.71, 8.51, 6.07], [4.56, 8.91, 6.87], [1.7, 5.62, 9.61], [10.02, 6.14, 9.13], [1.84, 6.28, 1.46], [7.89, 3.21, 2.93], [10.81, 2.9, 10.42], [5.51, 1.87, 1.55], [7.09, 1.39, 6.57], [3.98, 0.06, 6.08], [2.42, 11.28, 3.14], [4.91, 10.07, 3.54], [2.0, 9.82, 5.32], [5.05, 2.03, 9.2], [6.23, 5.63, 4.1], [0.91, 2.28, 3.88], [0.31, 5.96, 7.31], [8.28, 4.83, 7.36], [8.5, 10.32, 6.36], [10.69, 3.57, 1.99], [9.45, 2.43, 5.7], [5.77, 2.43, 4.22], [2.75, 5.65, 6.55], [1.97, 10.96, 0.08], [2.82, 3.18, 2.19], [4.85, 8.57, 10.68], [10.28, 5.64, 0.38], [2.13, 8.42, 10.53], [3.44, 3.87, 8.41], [8.99, 6.31, 4.67], [10.34, 10.82, 2.4], [0.85, 5.07, 4.18], [2.97, 8.81, 2.04], [9.65, 1.01, 8.18], [8.04, 7.89, 9.24], [10.28, 11.2, 10.98], [6.75, 10.56, 8.98], [7.72, 5.58, 10.74]], "Ti": [[2.1, 3.73, 3.92], [9.13, 11.13, 1.05], [8.84, 0.84, 6.56], [1.72, 4.82, 7.85], [0.36, 9.99, 6.79], [3.79, 3.07, 9.93], [3.16, 10.01, 7.13], [3.17, 9.65, 3.71], [9.18, 6.73, 10.56], [3.15, 6.83, 2.6], [3.39, 9.89, 10.62], [7.54, 6.84, 3.68], [6.81, 1.68, 2.94]], "Y": [[3.24, 1.07, 1.44], [1.81, 0.83, 5.19], [5.96, 8.51, 8.66], [0.58, 7.58, 9.12]]}}, "density": {"method": "The volume that VASP's r²SCAN+rVV10 gave after the learned potential's quench.", "known_error": "It was 4% from the measured density (root mean square) in 45 oxide glasses and dense films.", "g_per_cm3": 5.45}, "thermal_conductivity": {"method": "Calculated by the harmonic theory of Allen and Feldman, in r²SCAN+rVV10 without spin, by our plane-wave PAW DFT code. That relaxed the cell's atoms again at its volume, to 0.003 eV/Å, and found its force constants by perturbation theory, at 500 eV and Γ. They were interpolated to 4×4×4 wavevectors, with the long-ranged forces of the Born charges. A mode's diffusivity sums its couplings to the others by the heat flux, and we gave that sum's delta function a Gaussian's standard deviation of 0.97 meV, which is four spacings of the lower half of the modes. The modes have Bose–Einstein statistics, and the structure is frozen at every temperature. Anharmonicity, the long free paths of sound waves, any electrons' heat and a film's interfaces are left out.", "known_error": "It usually reads low, and it failed its check on films. For about 55 bulk oxide glasses at room temperature, it gave a median 0.8 of the measured value, and 0.65 to 1.1 for eight in ten. About a quarter of those were measured as diffusivities, which we multiplied by our own heat capacities. For 19 oxide and nitride films the median was 0.8 too, but that range was 0.5 to 1.6, and it predicted the changes between one laboratory's films no better than assuming none. In–Zn and In–Ga–Zn oxides read 0.45 to 0.75, and no oxide of Hf or Zr could be checked. Other temperatures are nearly unchecked, and the cold values can be much lower still, as Si₃N₄'s was at 100 K.", "at_300_k_w_per_m_k": 0.738, "along_x_y_and_z_at_300_k_w_per_m_k": [0.727, 0.72, 0.767], "by_temperature_w_per_m_k": {"100 K": 0.391, "150 K": 0.527, "200 K": 0.624, "250 K": 0.691, "300 K": 0.738, "400 K": 0.796, "500 K": 0.828, "600 K": 0.847}}, "dielectric_response": {"method": "Perturbation theory in r²SCAN+rVV10 by our DFT code, on a shifted 2×2×2 mesh, with the ions' part from the harmonic modes at Γ. One soft mode can dominate that part in a cell.", "known_error": "These weren't themselves checked against measurements. In 356 oxide cells both constants were a median 2% above those of a method in VASP, whose static constant erred by about 25% against measured oxides. That one was 1.6 to 1.8 times too high for five of nine films with much La or Zr, and only 0.4 to 0.6 of the four highest measured constants, those of Nb₂O₅, SrTa₂O₆, LaLuO₃ and a bismuth borate.", "electronic_dielectric_constant": 4.37, "static_dielectric_constant": 23.8, "mean_born_charges_e": {"La": 4.2, "O": -2.49, "Ti": 4.26, "Y": 3.8}}, "run_times": ["r²SCAN+rVV10 relaxation, perturbation theory with a field and Allen–Feldman sums in our DFT code (99 atoms): 638 s on 16 vCPUs (AMD EPYC)."]}